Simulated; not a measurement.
{"step": "cyclo[C(CHO)CHCHCHCH]* → cyclo[C(CO)CHCHCHCH]* + H*", "face": "Pt(111)", "about": "Part of a network of reactions for the thermal atomic layer deposition of Pt on itself. The slab was cut from the crystal at rev-vdW-DF2's lattice (a = 3.954 Å), and is 6.8 Å thick, with its lowest 50% of atoms held. In rev-vdW-DF2's tests of this slab with Cl, CO and an adatom, a finer k-mesh than the energies' moved an energy of adsorption by up to 0.02 eV (1.5%), a wider cell (where the site was the same) by 0.03 eV (1.7%), and more held layers by 0.04 eV (2.7%), where the percentages are of those energies' mean size.", "method": "Plane-wave PAW DFT in our DFT code. rev-vdW-DF2 made the structures and vibrations, from starts that learned potentials proposed, and r²SCAN+rVV10, optB88-vdW and RPBE are single points on those structures. optB88-vdW is close kin to rev-vdW-DF2, so their agreement shows little, and RPBE has no dispersion, so it binds large fragments too weakly. A star marks what is adsorbed. Each fragment is alone in its cell on a clean face, where a film that grows is crowded and rough. Energies are electronic, with no zero-point energy unless they say so. The slab is Pt76, with its lowest 38 atoms held, in a cell of 1.29 nm² by 22.5 Å, with a dipole correction. Its k-mesh is 2×2 shifted for structures and 3×3 shifted for energies, which are extrapolated from a Gaussian smearing of 0.2 eV. Each energy had a search for lower electronic states. rev-vdW-DF2's also tested for a magnet, and the other methods have spin only where it found one. Wavenumbers are with the slab held still, so by the reduced mass the stretch of a bond to one of its atoms is too low, by up to about half where that atom is much the lighter. Reactants and products are each at their lowest found, and apart, from runs that aren't among those timed here. Atoms count as bonded within 1.22 times the sum of their covalent radii plus 0.1 Å, and hollows of different stacking aren't told apart.", "search": "The learned potential PET-MAD began 18 scans and 40 guesses with the bonds half made, and refined the lowest, which it also tried at 24 other places. Another learned potential climbed from 32 copies of the lowest tops. DFT tried 3 of the lowest paths, and a lower one may exist. Moves between sites and conformers are taken to be faster than the step. One calculator jumped between all these structures, which is the likely cause of any warning on its trajectory's energy.", "known_errors": ["Against 15 barriers of small molecules on Ru, Rh, Ir and NiAl, derived from measurements (three are those of functionals that match molecular beams, one of them RPBE), the mean absolute error was 0.41 eV (46% of the mean size) in rev-vdW-DF2, 0.50 (55%) in r²SCAN+rVV10, 0.35 (39%) in optB88-vdW and 0.16 (18%) in RPBE. On average rev-vdW-DF2 put the 7 from the gas 0.56 eV (77%) too low, the 5 splittings on the surface 0.29 eV (31%) too low and the 3 recombinations 0.28 eV (22%) too high. In rev-vdW-DF2, 29 differences between them of over 0.2 eV (0.87 on average) were 58% off, and 86% had the right sign. So rev-vdW-DF2 missed our pass mark (0.2 eV and 25%, with differences under 50% off and 85% right in sign). RPBE met it. Trends between faces are barely tested. No measured case had a halogen, a precursor or a large ligand, or was on Mo or a silicide.", "A random 162 steps were searched again on PET-MAD alone, about three times as hard and from another seed. In rev-vdW-DF2 its top was over 0.1 eV lower (about 14% of a typical barrier) in 24, and that much higher in 11. Only 10 of the lower ones were converged saddles that lead to the products, and those were at most 0.5 eV lower.", "As a test of the program alone, VASP made r²SCAN+rVV10 single points on the same structures for 1099 steps of smaller fragments without spin. Its barriers differed from our DFT code's by a mean 0.004 eV (0.6% of their mean size), and by at most 0.03."], "outcome": "The top is a saddle that was converged on DFT's forces, with a negative curvature along its mode. DFT relaxations from its two sides gave the structures before and after it. Those could stop at 0.05 eV/Å, so either may be a shelf and no true minimum.", "top_above_the_reactants_eV": {"rev-vdW-DF2": 0.53, "r²SCAN+rVV10": 0.57, "optB88-vdW": 0.57, "RPBE": 0.38, "range": "0.19 eV, 37% of their mean size (0.04 eV without RPBE)"}, "reaction_energy_eV": {"rev-vdW-DF2": -0.46, "r²SCAN+rVV10": -0.48, "optB88-vdW": -0.41, "RPBE": -0.63, "range": "0.22 eV, 44% of their mean size (0.07 eV without RPBE)", "signs": "agree"}, "rates": {"about": "By transition-state theory, at kT/h over the highest in free energy of the top and the two sides, with no tunnelling, diffusion or count of equivalent paths. Where two fragments meet, a constant is per site, and is to be multiplied by both coverages. The adsorbate's atoms vibrate harmonically on a rigid slab, with imaginary modes and those under 50 cm⁻¹ raised to that, which understates the entropy of what is loosely bound.", "°C": [200, 300, 400], "forward": {"rev-vdW-DF2_zero_point_change_to_the_top_eV": -0.13, "rev-vdW-DF2_prefactor_over_the_top_at_300_°C_per_s": "2.5e+13", "log10_rate_constant_per_s": {"rev-vdW-DF2": [9.0, 9.9, 10.5], "r²SCAN+rVV10": [8.6, 9.5, 10.2], "optB88-vdW": [8.6, 9.5, 10.2], "RPBE": [10.6, 11.2, 11.6], "range": [2.0, 1.7, 1.4], "range_without_RPBE": [0.4, 0.4, 0.3]}}, "backward": {"rev-vdW-DF2_zero_point_change_to_the_top_eV": 0.03, "rev-vdW-DF2_prefactor_over_the_top_at_300_°C_per_s": "1.1e+13", "log10_rate_constant_per_s": {"rev-vdW-DF2": [2.1, 4.1, 5.4], "r²SCAN+rVV10": [1.5, 3.5, 5.0], "optB88-vdW": [2.2, 4.1, 5.5], "RPBE": [1.9, 3.9, 5.3], "range": [0.7, 0.6, 0.5], "range_without_RPBE": [0.7, 0.6, 0.5]}}}, "in_rev-vdW-DF2": {"apart": {"cyclo[C(CHO)CHCHCHCH]*": "O to 1 Pt; C to 1 Pt (×6)", "H*": "H to 3 Pt", "cyclo[C(CO)CHCHCHCH]*": "C to 1 Pt (×6)"}, "along_the_path": {"before": {"eV_against_the_top_on_the_structures_mesh": -0.31, "parting_C2–H3_Å": 1.12, "bonded": "C to 1 Pt (×5)"}, "top": {"eV_against_the_top_on_the_structures_mesh": 0.0, "parting_C2–H3_Å": 1.46, "bonded": "C to 1 Pt (×6); H to 1 Pt"}, "after": {"eV_against_the_top_on_the_structures_mesh": -0.84, "parting_C2–H3_Å": 2.76, "bonded": "C to 1 Pt (×6); H to 3 Pt"}}, "at_the_top": {"bonds_to_the_slab_Å": {"C2–Pt(s)": [2.22], "H3–Pt(s)": [1.67], "C4–Pt(s)": [2.22], "C5–Pt(s)": [2.08], "C7–Pt(s)": [2.2], "C9–Pt(s)": [2.22], "C11–Pt(s)": [2.18]}, "own_bonds_Å": {"O1–C2": 1.2, "C2–C4": 1.48, "C4–C5": 1.49, "C5–C7": 1.49, "C7–C9": 1.43, "C4–C11": 1.44, "C9–C11": 1.48}, "bader_charge_e": 0.07, "bader_charges_e": {"O1": -1.04, "C2": 0.95, "C4": -0.05, "C5": -0.04, "C7": -0.05, "C9": -0.05, "C11": -0.04}, "work_function_eV": {"clean": 5.95, "with_it": 5.14}, "d_band_centre_of_the_bonded_atoms_when_clean_eV": -2.18, "largest_move_of_a_slab_atom_Å": 0.21, "wavenumbers_cm-1": "629i 85 135 153 187 259 317 350 381 498 563 600 631 650 719 761 804 825 848 883 912 952 954 1040 1105 1167 1241 1289 1314 1362 1687 1761 3013 3094 3101 3110", "structure_Å": "O1 0.00 0.00 2.94; C2 -0.42 0.83 2.18; H3 -1.81 0.61 1.76; C4 -0.03 2.25 2.05; C5 -1.03 3.35 1.99; H6 -1.93 3.25 2.61; C7 -0.23 4.60 2.15; H8 -0.66 5.51 2.55; C9 1.16 4.26 2.24; H10 1.93 4.90 2.67; C11 1.30 2.79 2.19; H12 2.14 2.25 2.63; Pt(s) -1.30 0.42 0.18; Pt(s) 1.07 2.17 0.12; Pt(s) -1.66 3.32 0.00; Pt(s) 0.69 4.99 0.19"}}, "run_times": ["a search for a fragment's poses with the learned potential PET-MAD (88 atoms): 854 s on 16 vCPUs (AMD EPYC).", "a search for a step's saddles with the learned potential PET-MAD (88 atoms): 1,910 s on 16 vCPUs (Intel Xeon).", "rev-vdW-DF2 search for a saddle and its ends in our DFT code, with the learned potential PET-MAD choosing the steps (88 atoms): 1,788 s on 16 vCPUs (Intel Xeon).", "rev-vdW-DF2 relaxation of a slab in our DFT code (76 atoms): 85 s on 16 vCPUs (Intel Xeon).", "rev-vdW-DF2 single point on a slab in our DFT code, with a search for lower electronic states, 3 runs (76 to 88 atoms): 46 to 516 s each on 16 vCPUs (AMD EPYC, Intel Xeon).", "r²SCAN+rVV10 single point on a slab in our DFT code, with a search for lower electronic states, 2 runs (76 to 88 atoms): 208 to 246 s each on 16 vCPUs (AMD EPYC).", "optB88-vdW single point on a slab in our DFT code, with a search for lower electronic states, 2 runs (76 to 88 atoms): 71 to 98 s each on 16 vCPUs (AMD EPYC).", "RPBE single point on a slab in our DFT code, with a search for lower electronic states, 2 runs (76 to 88 atoms): 78 to 83 s each on 16 vCPUs (AMD EPYC, Intel Xeon).", "searches for saddles and their ends with a learned potential, and not DFT (88 atoms): 12 s on one shared H100.", "rev-vdW-DF2 force constants of an adsorbate by finite differences in our DFT code, 2 runs (88 atoms): 1,063 to 2,185 s each on 16 vCPUs (AMD EPYC, Intel Xeon)."]}